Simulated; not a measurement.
{"subject": "A step of wet etching: the Si–Si bond of Si(SiH₃)(SnH₃)(OH)–SiH₃, attacked in water by HO₂⁻, as an oxidant, with 3 further water molecules", "context": "The cluster is a free molecule that stands for one site of SiGeSn, with no lattice to hold it. The etchant is met in the SC-1 clean. Clusters and etchants are crossed systematically, so this needn't be a workable etch, and one step's rate isn't a film's etch rate.", "cluster_smiles": "O[Si:1]([SiH3])([SnH3])[SiH3:2]", "etchant_smiles": "[O-:3][OH:4]", "numbered_atoms": "1 is the centre, 2 leaves it, and 3 or an atom like it attacks, and parts from 4. Protons on N, O, S and halogens are free to move, so the names are of the starting forms.", "total_charge": -1, "method": {"search": "A learned potential (OrbMol-v2), with a correction for the solvent that we fitted to DFT, searched at random for the complexes, intermediates and saddles, with protons passing directly or by way of the other molecules. It kept only paths on which the named etchant breaks the named bond, though a water may bind the centre too, and which leave the cluster's other bonds whole. So an attack by another of the molecules, on another bond or on a capping group may be faster. Most of that search ran on a quicker network that we taught to copy the potential, which then refined the lowest. All structures are closed shells, so no path by way of radicals, or of the solid's own electrons and holes, was searched.", "structures_and_vibrations": "B3LYP-D4 in PySCF, in a C-PCM continuum of water with SMD's radii (but at least 2 Å for metals), then converged the lowest candidates, followed each saddle downhill to both its ends by relaxations in short steps, and gave the vibrations, by differences of its forces. Its basis is def2-SVP on H to F, and def2-TZVP on heavier atoms without the main groups' f functions, with diffuse functions on N, chalcogens and halogens. Every structure, vibration and energy here is from DFT or beyond. ", "energies": "Final energies are single points by PySCF, in the def2-TZVPD basis with density fitting, in SMD's continuum of water at 25 °C, with SMD18's radii for Br and I and at least 2 Å for each metal. Elements past Kr have def2's scalar-relativistic core potentials, and there is no other relativity, no spin–orbit coupling and no counterpoise correction. The second continuum is C-PCM, with 1.2 times the van der Waals radii (1.32 Å for H, and at least 2.4 Å for metals) and no surface tensions. The values in a vacuum are on the same structures. There most ions with two or more negative charges don't bind their last electrons, which only the basis holds in. CCSD(T) is a composite estimate of its basis limit in a vacuum, with ωB97M-V's solvation energy added: Hartree–Fock in quadruple zeta, MP2's correlation extrapolated from triple and quadruple zeta (both by PySCF), and Psi4's DLPNO-CCSD(T) less its local MP2 in triple zeta, with its normal cut-offs, but for a tight one on pairs and looser ones on triples. The bases are jun-cc-pV(n+d)Z for H, B to F and Al to Cl, cc-pwCVnZ for the d block, and aug-cc-pwCVnZ less its highest diffuse shell for the heavier p block, with core potentials from Cu on. The d block's outer cores and the heavier p block's d shells are correlated, and other cores are frozen. On 14 small reactions of ours, the local approximation was 0.014 eV (0.6% of their mean size) from canonical CCSD(T) on average, and at most 0.04 eV (3%), and bound every complex a little too weakly.", "charges_and_bond_orders": "Charges, Wiberg's bond orders (both in intrinsic atomic orbitals) and frontier levels are ωB97M-V's in SMD. Atoms are numbered by their lines in that point's own structure, and angles are in degrees.", "free_energies": "A free energy adds to each method's energy the zero-point and thermal terms of a rigid rotor and harmonic oscillator, with Grimme's free-rotor entropy for soft modes, at 1 mol/L. Each state is the lowest arrangement that was found for it, with no symmetry number or entropy of conformers, so values are for one bond. Changes of conformer and of hydrogen bonds, the moves of protons away from an intermediate's centre or within the reactants' and products' complexes, and a metal's uptake of water are all taken to be fast.", "barriers_and_rates": "The barrier is the largest rise in free energy along the path, from the separate reactants, their complex, or any intermediate that is reached before that rise's top. B3LYP-D4, with estimated thermal terms, judges which minima off the path are so reached. But where such a minimum seemed deep enough to raise the barrier, and its way in lay within about 30 kJ/mol of that top, ωB97M-V at 25 °C settles it for all methods. Every method's barrier is along the path that is lowest by ωB97M-V, which needn't be its own lowest. Rates are Eyring's, with no tunnelling or recrossing. The continuum is that of pure water at 25 °C at every temperature, which is a rough stand-in for a hot or concentrated bath, and its own entropy is counted in the energy. Bringing molecules together costs a gas's entropy here, so a barrier from the separate reactants probably grows too fast with temperature, by roughly 15 kJ/mol in 100 K, and these rates give no reliable activation energy."}, "known_errors": "These calculations missed their check against measurements, in every method. On 31 measured rates of molecules in water, ωB97M-V's barriers are 13 kJ/mol (17%) off on average, which is over a hundredfold in rate. It orders 49 of 53 clearly different pairs of molecules' rates rightly, but its differences are about as far off as the measured ones are large. Against 19 etch rates of Si, Ge and their compounds, each taken as one site's barrier, it's 27 kJ/mol (30%) off, and orders only 16 of 21 clear pairs rightly, so it doesn't predict selectivities. Its 22 activation energies are 30 kJ/mol (51%) too low on average. No molecule tested an oxidation, fluoride's attack on Si, or any bond of Si or Ge but Si–O, and nothing tested HfO₂, ZrO₂, a low-k film or any III–V compound but AlN. For Si–Si and Si–H bonds, ωB97M-V's barriers are 4 kJ/mol (5%) off on average against five etch rates of silicon, in baths with no oxidant. In our oxidations by peroxides, ωB97M-V is on average 14 kJ/mol (about 12% of the barrier) above CCSD(T) at 100 highest saddles whose O–O is over 1.7 Å, by up to 49, but on average level with it at 292 shorter ones. So a barrier with a long O–O is probably too high, and its choice between two mechanisms with unlike O–O lengths is unreliable. The products' complex is the lowest oxidised form that was found, which may lie further steps beyond the last saddle. In our own tests, three new searches in place of the one, with an earlier and less thorough way of following them up, moved 102 barriers by 4 kJ/mol (6%) on average, 13 of them by over 10, and by at most 26. Converging and vibrating the structures again in a triple-zeta basis on every atom moved 21 smaller cases' barriers by 1.2 kJ/mol (1.4%) on average, and by at most 4. The forces leave out the grid's response. Adding it, on a finer grid, moved 34 structures' free energies by 0.3 kJ/mol on average (0.4% of a typical barrier), and by at most 3.", "separate_reactants": {"about": "The zero of every level is the cluster alone at 1 mol/L, and the etchant together with its waters at 1 mol/L, each in the continuum. The etchant's waters are arranged as in a further search, for forms with fewer hydrogen bonds, whose softer vibrations lower the free energy. ", "cluster": {"centre": "Si2", "centre's_charge": 0.45, "centre's_neighbours": [{"atoms": "Si2–Si4", "group": "SiH₃, which leaves", "length_ang": 2.353, "bond_order": 0.96, "charge": 0.36}, {"atoms": "Si2–O1", "group": "OH", "length_ang": 1.682, "bond_order": 0.74, "charge": -0.9, "hydrogen_bonds_accepted": 0, "angle_from_the_leaving_atom": 111}, {"atoms": "Si2–Si3", "group": "SiH₃", "length_ang": 2.345, "bond_order": 0.98, "charge": 0.39, "angle_from_the_leaving_atom": 110}, {"atoms": "Si2–Sn5", "group": "SnH₃", "length_ang": 2.595, "bond_order": 0.92, "charge": 0.49, "angle_from_the_leaving_atom": 109}], "highest_filled_eV": -8.89, "lowest_empty_eV": 0.671}, "etchant_with_its_waters": {"molecules": "HO₂⁻ + 3 H₂O", "highest_filled_eV": -8.871, "imaginary_modes_counted_as_real_per_cm": ["54i"]}}, "mechanism": "oxidation in several steps", "lowest_path_found": [{"point": "the reactants' complex", "molecules": "Si₃SnH₉O⁻ + H₂O₂ + 3 H₂O", "free_energy_at_25_C_kJ_per_mol": {"ωB97M-V": -2.3, "PBE0-D3(BJ)": -7.3, "r²SCAN-D4": -10.0, "LC-ωPBE-D3(BJ)": -0.1, "ωB97M-V in C-PCM": -8.2}, "energy_without_thermal_terms_by_ωB97M-V_kJ_per_mol": -74.5, "centre": "Si2", "centre's_charge": 0.51, "centre's_neighbours": [{"atoms": "Si2–Si5", "group": "SiH₃, which leaves", "length_ang": 2.357, "bond_order": 0.94, "charge": 0.33}, {"atoms": "Si2–O1", "group": "O", "length_ang": 1.624, "bond_order": 0.88, "charge": -1.01, "hydrogen_bonds_accepted": 3, "angle_from_the_leaving_atom": 113}, {"atoms": "Si2–Si3", "group": "SiH₃", "length_ang": 2.356, "bond_order": 0.94, "charge": 0.33, "angle_from_the_leaving_atom": 107}, {"atoms": "Si2–Sn4", "group": "SnH₃", "length_ang": 2.604, "bond_order": 0.9, "charge": 0.42, "angle_from_the_leaving_atom": 106}]}, {"point": "saddle 1", "what": "Between the two ends of its descents, Si5–O6 forms.", "unstable_mode_per_cm": "37i", "that_mode_mostly_changes": ["Si5–O6"], "free_energy_at_25_C_kJ_per_mol": {"ωB97M-V": 39.9, "PBE0-D3(BJ)": 38.3, "r²SCAN-D4": 33.3, "LC-ωPBE-D3(BJ)": 43.4, "ωB97M-V in C-PCM": 42.2}, "energy_without_thermal_terms_by_ωB97M-V_kJ_per_mol": -38.7, "centre": "Si2", "centre's_charge": 0.45, "centre's_neighbours": [{"atoms": "Si2–Si5", "group": "SiH₃, which leaves", "length_ang": 2.353, "bond_order": 0.96, "charge": 0.38}, {"atoms": "Si2–O1", "group": "OH", "length_ang": 1.674, "bond_order": 0.75, "charge": -0.89, "hydrogen_bonds_accepted": 1, "angle_from_the_leaving_atom": 112}, {"atoms": "Si2–Si3", "group": "SiH₃", "length_ang": 2.351, "bond_order": 0.96, "charge": 0.36, "angle_from_the_leaving_atom": 108}, {"atoms": "Si2–Sn4", "group": "SnH₃", "length_ang": 2.594, "bond_order": 0.93, "charge": 0.47, "angle_from_the_leaving_atom": 109}], "other_changing_bonds": [{"atoms": "Si5–O6", "length_ang": 3.161, "bond_order": 0.03}]}, {"point": "intermediate 1", "what": "an intermediate with the bond whole", "molecules": "Si₃SnH₁₁O₃⁻ + 3 H₂O", "free_energy_at_25_C_kJ_per_mol": {"ωB97M-V": 21.1, "PBE0-D3(BJ)": 21.9, "r²SCAN-D4": 16.1, "LC-ωPBE-D3(BJ)": 28.3, "ωB97M-V in C-PCM": 14.9}, "energy_without_thermal_terms_by_ωB97M-V_kJ_per_mol": -60.6, "centre": "Si2", "centre's_charge": 0.41, "centre's_neighbours": [{"atoms": "Si2–Si5", "group": "SiH₃(O), which leaves", "length_ang": 2.345, "bond_order": 0.93, "charge": 0.48}, {"atoms": "Si2–O1", "group": "OH", "length_ang": 1.689, "bond_order": 0.72, "charge": -0.9, "hydrogen_bonds_accepted": 1, "angle_from_the_leaving_atom": 114}, {"atoms": "Si2–Si3", "group": "SiH₃", "length_ang": 2.35, "bond_order": 0.96, "charge": 0.37, "angle_from_the_leaving_atom": 112}, {"atoms": "Si2–Sn4", "group": "SnH₃", "length_ang": 2.597, "bond_order": 0.93, "charge": 0.46, "angle_from_the_leaving_atom": 107}], "imaginary_modes_counted_as_real_per_cm": ["23i"]}, {"point": "saddle 2", "what": "Between the two ends of its descents, Si2–O6 forms, Si2–Si5 breaks, O6–O7 breaks, H11 moves from O1 to O9, H23 moves from O8 to O7 and H25 moves from O9 to O8.", "unstable_mode_per_cm": "499i", "that_mode_mostly_changes": ["O6–O7", "Si2–O6"], "free_energy_at_25_C_kJ_per_mol": {"ωB97M-V": 48.9, "PBE0-D3(BJ)": 42.6, "r²SCAN-D4": 11.0, "LC-ωPBE-D3(BJ)": 77.4, "ωB97M-V in C-PCM": 39.0}, "energy_without_thermal_terms_by_ωB97M-V_kJ_per_mol": -24.4, "centre": "Si2", "centre's_charge": 0.43, "centre's_neighbours": [{"atoms": "Si2–Si5", "group": "SiH₃(O), which leaves", "length_ang": 2.434, "bond_order": 0.7, "charge": 0.64}, {"atoms": "Si2–O1", "group": "OH", "length_ang": 1.672, "bond_order": 0.73, "charge": -0.93, "hydrogen_bonds_accepted": 0, "angle_from_the_leaving_atom": 130}, {"atoms": "Si2–Si3", "group": "SiH₃", "length_ang": 2.351, "bond_order": 0.97, "charge": 0.36, "angle_from_the_leaving_atom": 105}, {"atoms": "Si2–Sn4", "group": "SnH₃", "length_ang": 2.604, "bond_order": 0.9, "charge": 0.44, "angle_from_the_leaving_atom": 99}, {"atoms": "Si2–O6", "group": "O(O)(Si)", "length_ang": 2.609, "bond_order": 0.16, "charge": -0.59, "hydrogen_bonds_accepted": 1, "angle_from_the_leaving_atom": 41}], "other_changing_bonds": [{"atoms": "O6–O7", "length_ang": 1.639, "bond_order": 0.79}]}, {"point": "the products' complex", "molecules": "Si₃SnH₉O₂⁻ + 4 H₂O", "free_energy_at_25_C_kJ_per_mol": {"ωB97M-V": -515.9, "PBE0-D3(BJ)": -491.8, "r²SCAN-D4": -506.3, "LC-ωPBE-D3(BJ)": -501.6, "ωB97M-V in C-PCM": -522.5}, "energy_without_thermal_terms_by_ωB97M-V_kJ_per_mol": -591.3, "centre": "Si2", "centre's_charge": 1.05, "centre's_neighbours": [{"atoms": "Si2–Si5", "group": "SiH₃(O), which leaves", "length_ang": 3.146, "bond_order": 0, "charge": 1.03}, {"atoms": "Si2–O1", "group": "O", "length_ang": 1.603, "bond_order": 0.92, "charge": -1.02, "hydrogen_bonds_accepted": 3}, {"atoms": "Si2–Si3", "group": "SiH₃", "length_ang": 2.356, "bond_order": 0.91, "charge": 0.31}, {"atoms": "Si2–Sn4", "group": "SnH₃", "length_ang": 2.608, "bond_order": 0.86, "charge": 0.37}, {"atoms": "Si2–O6", "group": "O(Si)", "length_ang": 1.665, "bond_order": 0.69, "charge": -1.01, "hydrogen_bonds_accepted": 0}]}], "barrier": {"at_25_C_kJ_per_mol": {"ωB97M-V": 51.2, "PBE0-D3(BJ)": 49.8, "r²SCAN-D4": 43.4, "LC-ωPBE-D3(BJ)": 77.5, "ωB97M-V in C-PCM": 50.4}, "range_over_the_methods_kJ_per_mol": 34.1, "that_range_as_percent_of_ωB97M-V's_barrier": 67, "by_ωB97M-V_it_runs": "from the reactants' complex to saddle 2", "its_parts_by_ωB97M-V_kJ_per_mol": {"energy_in_a_vacuum": 39.3, "the_continuum": 10.8, "zero_point_energy": -4.0, "thermal_enthalpy": -1.8, "minus_T_times_entropy": 6.8}, "the_same_rise_by_the_structures'_B3LYP-D4_kJ_per_mol": 59.6}, "rates": [{"celsius": 25, "barrier_by_ωB97M-V_kJ_per_mol": 51.2, "log10_of_the_rate_per_second_with_1_mol_per_L_of_etchant": {"ωB97M-V": 3.8, "PBE0-D3(BJ)": 4.1, "r²SCAN-D4": 5.2, "LC-ωPBE-D3(BJ)": -0.8, "ωB97M-V in C-PCM": 4.0}, "log10_of_the_dilute_rate_constant_from_the_separate_reactants_by_ωB97M-V_L_per_mol_s": 4.2}, {"celsius": 80, "barrier_by_ωB97M-V_kJ_per_mol": 60.7, "log10_of_the_rate_per_second_with_1_mol_per_L_of_etchant": {"ωB97M-V": 3.9, "PBE0-D3(BJ)": 4.8, "r²SCAN-D4": 6.1, "LC-ωPBE-D3(BJ)": -0.3, "ωB97M-V in C-PCM": 4.7}}], "net_reaction": {"about": "That bond's reaction with the neutral reagent, between separate molecules in the continuum with no explicit water, each at 1 mol/L but for water, which is pure. The path's own products may differ from these, as by taking up water. Against eight measured equilibria, ωB97M-V's net reactions are 28 kJ/mol (109%) too favourable for the four in which HF replaces a borate's OH, and 6 (47%) off on average for the rest.", "smiles": "OO + O[Si]([SiH3])([SiH3])[SnH3] >> O + O[Si]([SiH3])([SnH3])O[SiH3]", "free_energy_at_25_C_kJ_per_mol": {"ωB97M-V": -515.0, "PBE0-D3(BJ)": -486.8, "r²SCAN-D4": -501.0, "LC-ωPBE-D3(BJ)": -503.5, "CCSD(T)": -522.5, "ωB97M-V in C-PCM": -517.2}, "energy_without_thermal_terms_by_ωB97M-V_kJ_per_mol": -532.0}, "other_saddles_or_held_points": {"about": "These are the structures' own B3LYP-D4 energies, with no thermal terms, above the reactants' complex. None is on the paths above.", "list": [{"between": ["the products' complex", "a side reaction's product"], "is_a_saddle": true, "energy_kJ_per_mol": 42.6, "changing_bonds_ang": ["Si–Sn 2.80", "Si–Si 2.43", "Si–O 2.47", "O–O 1.69", "O–H 1.73"]}, {"between": ["the reactants' complex", "a side reaction's product"], "is_a_saddle": true, "energy_kJ_per_mol": 43.4, "changing_bonds_ang": ["Si–Sn 2.63", "Si–O 2.43"]}, {"between": ["intermediate 1", "an adduct"], "is_a_saddle": true, "energy_kJ_per_mol": 53.0, "changing_bonds_ang": ["Si–O 2.83", "Si–O 2.29"]}, {"between": ["the reactants' complex", "an adduct"], "is_a_saddle": false, "energy_kJ_per_mol": 63.4, "changing_bonds_ang": ["Si–O 3.77"]}]}, "starts_in_the_search": 8812, "series": ["Si(SiH₃)(OH)R–SiH₃, in which what changes is the group R on the centre", "Si(SiH₃)(SnH₃)(OH)–SiH₃ with each etchant"], "structures_ang": {"the separate cluster": ["O 1.414 1.613 0.447", "Si 0.271 0.422 0.126", "Si -1.007 0.221 2.083", "Si -1.113 1.021 -1.680", "Sn 1.419 -1.844 -0.406", "H 2.071 1.806 -0.241", "H -0.157 -0.187 3.232", "H -1.680 1.503 2.425", "H -2.046 -0.820 1.862", "H -1.848 2.286 -1.410", "H -2.104 -0.064 -1.911", "H -0.313 1.202 -2.921", "H 0.260 -3.073 -0.717", "H 2.404 -2.367 0.903", "H 2.428 -1.717 -1.792"], "the reactants' complex": ["O -0.842 -0.479 -0.226", "Si -0.295 1.034 -0.010", "Si -0.919 1.975 2.058", "Sn 2.307 1.099 -0.100", "Si -1.040 2.514 -1.687", "O 0.362 -1.801 2.415", "O -0.935 -2.044 1.823", "O 0.818 -2.096 -1.509", "O -2.831 -0.816 -1.965", "O 1.938 -3.174 0.710", "H 0.968 -2.346 1.840", "H -0.456 3.390 2.131", "H -2.399 1.977 2.240", "H -0.330 1.248 3.216", "H 2.917 0.431 -1.572", "H 3.049 0.191 1.165", "H 2.970 2.689 0.007", "H -2.521 2.690 -1.676", "H -0.428 3.859 -1.493", "H -0.659 2.037 -3.046", "H -0.932 -1.415 1.020", "H 0.175 -1.468 -1.060", "H 1.466 -1.520 -1.944", "H -2.105 -0.686 -1.290", "H -3.590 -0.334 -1.605", "H 1.567 -2.830 -0.146", "H 1.747 -4.125 0.705"], "saddle 1": ["O -1.479 0.124 0.806", "Si -0.047 -0.647 1.205", "Si -0.343 -1.776 3.246", "Sn 1.875 1.068 1.511", "Si 0.581 -2.224 -0.425", "O -0.520 0.121 -2.235", "O -1.952 0.048 -1.927", "O -0.154 -1.559 -4.172", "O 0.074 2.531 -1.639", "O -1.341 2.762 0.629", "H -1.468 1.126 0.814", "H -1.403 -2.819 3.149", "H -0.729 -0.835 4.334", "H 0.927 -2.444 3.638", "H 3.188 0.362 2.374", "H 2.505 1.630 0.012", "H 1.366 2.451 2.400", "H 1.179 -3.376 0.317", "H 1.623 -1.740 -1.363", "H -0.587 -2.752 -1.173", "H -1.933 -0.004 -0.945", "H -0.369 -1.076 -4.983", "H -0.306 -0.889 -3.420", "H -0.146 1.551 -1.900", "H 1.000 2.505 -1.354", "H -0.796 2.755 -0.210", "H -0.744 3.105 1.312"], "intermediate 1": ["O -1.520 0.452 0.971", "Si -0.119 -0.468 1.179", "Si -0.492 -1.893 3.010", "Sn 1.839 1.112 1.817", "Si 0.545 -1.659 -0.729", "O -0.570 -0.421 -1.867", "O -2.001 -0.468 -1.595", "O -0.460 -1.109 -4.464", "O 0.298 2.109 -1.743", "O -1.084 3.031 0.399", "H -1.401 1.433 0.835", "H -1.586 -2.868 2.736", "H -0.877 -1.126 4.228", "H 0.736 -2.669 3.330", "H 3.110 0.303 2.653", "H 2.562 1.839 0.430", "H 1.333 2.411 2.833", "H 1.524 -2.529 0.109", "H 1.591 -1.111 -1.650", "H -0.311 -2.787 -1.204", "H -2.047 -0.076 -0.691", "H -0.744 -2.035 -4.496", "H -0.498 -0.869 -3.498", "H -0.036 1.167 -1.803", "H 1.205 2.022 -1.409", "H -0.544 2.791 -0.402", "H -0.452 3.421 1.023"], "saddle 2": ["O 0.617 1.616 0.423", "Si 0.133 0.807 -0.958", "Si -1.666 2.087 -1.765", "Sn 2.018 0.930 -2.751", "Si -0.542 -1.513 -1.252", "O -0.329 -1.310 0.496", "O -0.519 -2.629 1.452", "O 0.698 -1.427 3.550", "O 2.266 0.271 2.086", "O -2.199 0.128 1.973", "H 1.227 1.132 1.039", "H -1.283 3.509 -1.994", "H -2.196 1.552 -3.047", "H -2.785 2.092 -0.777", "H 1.523 1.570 -4.277", "H 3.317 1.942 -2.226", "H 2.734 -0.600 -3.104", "H -0.622 -1.005 -2.722", "H 0.480 -2.580 -1.485", "H -1.923 -2.096 -1.203", "H -1.490 -2.642 1.525", "H 0.028 -0.919 4.031", "H 0.197 -1.893 2.830", "H 2.754 0.843 2.698", "H 1.717 -0.321 2.663", "H -2.624 0.775 1.390", "H -1.532 -0.319 1.403"], "the products' complex": ["O -0.687 -0.140 -0.420", "Si 0.540 -0.153 0.612", "Si 0.500 1.683 2.089", "Sn 2.785 -0.175 -0.716", "Si 0.513 -3.146 1.582", "O 0.550 -1.502 1.588", "O -2.897 1.185 0.182", "O -1.240 -2.419 -1.693", "O -1.793 3.330 -1.272", "O -0.289 1.350 -2.613", "H -2.948 1.254 1.147", "H -0.767 1.744 2.872", "H 0.624 2.958 1.330", "H 1.630 1.626 3.058", "H 3.013 -1.603 -1.661", "H 2.889 1.131 -1.845", "H 4.207 -0.045 0.258", "H -0.878 -3.631 1.407", "H 1.035 -3.622 2.885", "H 1.358 -3.680 0.486", "H -2.072 0.642 0.000", "H -1.047 -1.568 -1.205", "H -1.823 -2.914 -1.100", "H -2.249 2.685 -0.688", "H -1.208 2.754 -1.812", "H -0.414 0.762 -1.813", "H 0.668 1.495 -2.660"]}, "run_times": ["search by a learned potential (OrbMol-v2) plus a model of solvation (27 atoms): 886 s on 32 vCPUs (AMD EPYC).", "convergence of saddles, with the descents to their ends, by B3LYP-D4 in C-PCM water, in PySCF, 5 runs (27 atoms): 734 to 1,881 s each on 8 vCPUs (AMD EPYC, Intel Xeon).", "relaxation of the lowest candidates by B3LYP-D4 in C-PCM water, in PySCF, 4 runs (16 to 27 atoms): 280 to 711 s each on 8 vCPUs (AMD EPYC, Intel Xeon).", "vibrations by B3LYP-D4 in C-PCM water, in PySCF, 5 runs (27 atoms): 542 to 759 s each on 32 vCPUs (AMD EPYC, Intel Xeon).", "search by a learned potential (OrbMol-v2) plus a model of solvation, 3 runs (12 to 16 atoms): 61 to 329 s each on 16 vCPUs (AMD EPYC).", "relaxation of the lowest candidates by B3LYP-D4 in C-PCM water, in PySCF, 4 runs (3 to 15 atoms): 17 to 351 s each on 4 vCPUs (AMD EPYC).", "vibrations by B3LYP-D4 in C-PCM water, in PySCF, 2 runs (15 to 16 atoms): 181 to 227 s each on 16 vCPUs (AMD EPYC).", "vibrations by B3LYP-D4 in C-PCM water, in PySCF, 3 runs (3 to 12 atoms): 7 to 170 s each on 4 vCPUs (AMD EPYC).", "search by a learned potential (OrbMol-v2) plus a model of solvation, 2 runs (3 to 4 atoms): 10 to 60 s each on 4 vCPUs (AMD EPYC).", "def2-TZVPD single points in PySCF, in four functionals in SMD water, and in ωB97M-V also in C-PCM and a vacuum, 10 runs (3 to 27 atoms): 18 to 1,085 s each on 4 vCPUs (AMD EPYC, Intel Xeon)."]}